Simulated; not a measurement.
{"formula": "Ba3Au2As4", "space_group": "C2/m", "property": "plasma frequency and Fermi velocity", "method": {"name": "r²SCAN+rVV10", "program": "The DFT code and BoltzTraP2 26.3.1", "known_error": "In our tests on 28 metals, its plasma frequencies missed the measured ones by 13% in the median and were mostly too high, most of all in the magnets Fe and FeSn, at 1.7 and 2.6 times the measured."}, "notes": ["BoltzTraP2 interpolated the bands from 15511 irreducible k-points. The sums over the Fermi surface are at 300 K, without spin–orbit coupling. The plasma frequency is Drude's, unscreened. All electrons are taken to have one mean free path λ, which isn't calculated. Correlations that make electrons heavier are left out."], "caution": "Some of these results are doubtful; see the notes after them.", "structure": {"cell": {"a": 12.209, "b": 4.489, "c": 9.324, "beta": 102.04}, "sites": [["Ba", "2a", 0, 0, 0], ["Ba", "4i", 0.3551, 0, 0.3447], ["Au", "4i", 0.3675, 0, 0.7301], ["As", "4i", 0.0802, 0, 0.3645], ["As", "4i", 0.2888, 0, 0.9672]], "relaxed_in": "r²SCAN+rVV10", "starting_structure": "a calculated one from the Alexandria database"}, "values": {"plasma_frequency_eV": 1.57, "rms_fermi_velocity_1e5_m_per_s": 5.42, "resistivity_times_mean_free_path_1e-16_ohm_m2": 121, "lowest_plasma_frequency_eV": 0.46, "highest_plasma_frequency_eV": 2.03, "resistivity_times_mean_free_path_along_best_axis_1e-16_ohm_m2": 75.1, "resistivity_times_mean_free_path_along_worst_axis_1e-16_ohm_m2": 948}, "ground_state": {"method": "r²SCAN+rVV10", "program": "dft", "energy_above_hull_meV_per_atom": 47, "magnetic_order": "none"}, "notes_on_the_results": {"notes": ["The plasma frequency is 2.03 eV along b, 1.75 at 13° from [10−1] and 0.46 at 2° from [101], with a root mean square of 1.57. On their own k-mesh, these sums have 0.089 states per eV and atom at the Fermi level.", "The resistivity times λ is 75.1 × 10⁻¹⁶ Ω m² along b, 95.6 at 12° from [10−1] and 948 at 3° from [101], with a harmonic mean of 121.", "These figures aren't quite converged: between the two densest k-meshes that were used, the lowest, the middle and the highest plasma frequency differ by 0.01, 0.04 and 0.11 eV, and their root mean square by 4%."]}, "run_times": {"this_property": ["r²SCAN+rVV10 single point with band energies, 20 runs (9 atoms, 200 k-points): from 10 s (bands at 104 k-points) to 83 s (bands at 1,939 k-points) on 16 vCPUs, summing to 12 min.", "BoltzTraP2, band interpolation and Boltzmann transport, 4 runs (9 atoms, 4 bands): from 3 s (104 irreducible k-points) to 11 s (1,691 irreducible k-points) on 4 vCPUs (AMD EPYC), summing to 21 s.", "BoltzTraP2, band interpolation and Boltzmann transport, 2 runs (9 atoms, 4 bands): 60 s (4,974 irreducible k-points) and 11 min (15,511 irreducible k-points) on 32 vCPUs.", "Together these used 9.4 vCPU-hours."]}}